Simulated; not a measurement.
{"formula": "RbBa4Sb3O", "space_group": "I4/mcm", "property": "surface energy and band edges", "of": {"face": "(1 0 1)", "terminations": ["Ba, with SbO at 0.49 Å beneath it as cut", "Sb, with RbBa2 at 0.89 Å beneath it as cut"]}, "method": {"name": "r²SCAN+rVV10 on a slab", "program": "dft"}, "notes": ["The slab's two sides differ, so its energy and stress are their means, and any pair of numbers is in the order of the terminations.", "The slab is bare and stoichiometric. A learned potential (PET-OMat) chose its cut.", "The values leave out spin–orbit coupling.", "The remaining notes are on the crystal's structure and ground state.", "Without spin–orbit coupling, a narrow gap in r²SCAN+rVV10 of a compound of Sb, Te, Hg or Tl can be too wide as well as too narrow."], "caution": "Some of these results are doubtful; see the notes after them.", "structure": {"cell": {"a": 8.954, "c": 16.461}, "sites": [["Rb", "4c", 0, 0, 0], ["Ba", "16l", 0.1577, 0.6577, 0.1549], ["Sb", "4a", 0, 0, 0.25], ["Sb", "8h", 0.3863, 0.8863, 0], ["O", "4b", 0, 0.5, 0.25]], "relaxed_in": "r²SCAN+rVV10", "starting_structure": "a calculated one from the Materials Project", "slab": {"atoms": 54, "thickness_A": 23.6, "surface_cell": {"a": 8.95, "b": 10.38, "gamma": 115.5}}}, "values": {"mean_surface_energy_J_per_m2": null, "ionisation_energy_eV": null, "electron_affinity_eV": null}, "ground_state": {"method": "r²SCAN+rVV10", "program": "dft", "energy_above_hull_meV_per_atom": 0, "magnetic_order": "none"}, "notes_on_the_results": {"notes": ["As cut, the slab has an electric field inside, from a polar cut or from charge that passes between its sides, and it wasn't relaxed. Another termination of this face needn't have one. Such a field tilts a slab's levels, and makes its energy depend on its thickness. So its figures are unreliable, and none is given as a value.", "The cut breaks 7.2 Ba–Sb (3.54 to 3.72 Å), 3.6 Rb–Sb (3.61 to 4.12 Å) and 1.2 Ba–O (2.54 Å) bonds per nm², besides 4.8 Rb–Ba (4.23 Å) contacts, for the two new faces together."], "on_the_method": {"known_error": "None applies, since it gives no value."}}, "run_times": {"this_property": ["The learned potential PET-OMat, first guess at the structure, which DFT may not use (18 atoms): 6 s on 4 vCPUs (Intel Xeon).", "The learned potential PET-OMat, screening and relaxations of candidate slabs, 3 runs (at most 128 atoms): from 89 s (1 face) to 6.5 min (13 faces) on 16 vCPUs (AMD EPYC), summing to 9.8 min.", "r²SCAN+rVV10 relaxation in a fixed cell (54 atoms, 2 k-points, cell with vacuum, 5 steps): 55 s on 4 vCPUs (AMD EPYC 9R45).", "r²SCAN+rVV10 relaxation in a fixed cell, 6 runs (cell with vacuum): from 55 s (54 atoms, 4 k-points, 6 steps) to 5.9 min (108 atoms, 12 k-points, 4 steps) on 16 vCPUs, summing to 15 min.", "r²SCAN+rVV10 single point (54 atoms, 8 k-points, cell with vacuum): 4 s on one H100 GPU.", "r²SCAN+rVV10 single point, 3 runs (18 atoms): from 18 s (64 k-points) to 32 s (63 k-points) on 4 vCPUs, summing to 82 s.", "r²SCAN+rVV10 single point, 12 runs: from 16 s (54 atoms, 2 k-points, cell with vacuum) to 7.2 min (108 atoms, 24 k-points, cell with vacuum) on 16 vCPUs, summing to 27 min.", "r²SCAN+rVV10 single point with band energies, 2 runs (cell with vacuum): 3.4 min (72 atoms, 9 k-points, bands at 12 k-points) and 4.2 min (90 atoms, 8 k-points, bands at 14 k-points) on 16 vCPUs (AMD EPYC).", "r²SCAN+rVV10 single point with band energies, 2 runs (18 atoms, bands at 1 k-point): 16 s (16 k-points) and 17 s (3×3×3 k-mesh) on 4 vCPUs (AMD EPYC).", "HSE06 single point with band energies (18 atoms, 3×3×3 k-mesh, bands at 2 k-points): 24 s on 32 vCPUs (AMD EPYC).", "HSE06 single point, 3 runs (cell with vacuum): from 2.0 min (54 atoms, 2 k-points) to 9.6 min (72 atoms, 4 k-points) on 16 vCPUs (AMD EPYC), summing to 17 min.", "Together these used 21 vCPU-hours and 4 s of an H100.", "These runs were for 4 cuts of its faces together."]}}